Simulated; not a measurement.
{"formula": "Na2BeSe2", "space_group": "Ibam", "property": "elastic stiffness", "method": {"name": "r²SCAN, from the stresses under strains of about 1% with the atoms relaxed, at 0 K", "program": "dft", "known_error": "In our tests of r²SCAN on semiconductors and insulators without moments, the bulk modulus was typically 6% from the measured one (167 crystals), and the shear modulus 4%, mostly too high (57)."}, "notes": ["The constants are the independent ones, in Voigt's notation, with x along a and y in the plane of a and b.", "The first three moduli are a polycrystal's, as Hill's means of Reuss's and Voigt's bounds, and they give the sound speeds and the Debye temperature. The hydrostatic bulk modulus is a single crystal's, in the limit of zero pressure. The minimum conductivity is Cahill's estimate of what vibrations alone would carry in the same solid fully disordered, at high temperature, and isn't the crystal's.", "An elastically stable crystal can still have unstable vibrations.", "The remaining notes are on the crystal's structure and ground state.", "The gap in r²SCAN is typically 20 to 30% too narrow, by our tests."], "structure": {"cell": {"a": 6.21, "b": 11.691, "c": 5.802}, "sites": [["Na", "8j", 0.1722, 0.3577, 0], ["Be", "4a", 0, 0, 0.25], ["Se", "8j", 0.1962, 0.1073, 0]], "relaxed_in": "r²SCAN", "starting_structure": "a calculated one, made by putting other elements into a structure from the Materials Project or the Crystallography Open Database and relaxing it with the learned potential PET-OMat"}, "values": {"bulk_modulus_GPa": 34.4, "shear_modulus_GPa": 18.2, "young_modulus_GPa": 46.5, "poisson_ratio": 0.27, "elastically_stable": true, "elastic_constants_GPa": {"C11": 49.3, "C12": 27.2, "C13": 21.8, "C22": 64.9, "C23": 15.1, "C33": 68.4, "C44": 14.4, "C55": 22.3, "C66": 17.9}, "density_g_per_cm3": 3.36, "hydrostatic_bulk_modulus_GPa": 34.3, "bulk_modulus_bounds_GPa": [34.3, 34.5], "shear_modulus_bounds_GPa": [17.6, 18.8], "universal_anisotropy_index": 0.34, "bulk_over_shear_modulus": 1.89, "young_moduli_along_x_y_z_GPa": [34.2, 49.7, 58.6], "linear_compressibilities_along_x_y_z_per_TPa": [11.6, 8.43, 9.05], "longitudinal_sound_speed_km_per_s": 4.18, "transverse_sound_speed_km_per_s": 2.33, "mean_sound_speed_km_per_s": 2.59, "debye_temperature_K": 280, "minimum_lattice_thermal_conductivity_W_per_m_K": 0.65}, "ground_state": {"method": "r²SCAN", "program": "dft", "energy_above_hull_meV_per_atom": 0, "magnetic_order": "none"}, "run_times": {"this_property": ["r²SCAN relaxation in a fixed cell for the elastic constants, 7 runs (10 atoms, 96 k-points): from 15 s (3 steps) to 34 s (4 steps) on 4 vCPUs, summing to 2.9 min."]}}